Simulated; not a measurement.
{"formula": "C7H3F3O2", "space_group": "P2_1/c", "property": "Bader charges", "method": {"name": "r²SCAN+rVV10, with Bader's analysis of the density", "program": "our DFT code", "known_error": "In our tests on over 100 crystals, our DFT code's and VASP's mean charges of an element differed by 0.01 e in the median, and by about 0.3 e at most, in perchlorates, where our DFT code's match a calculation with all the electrons."}, "notes": ["Sites are numbered by element in the order of the structure's list, and are given only where an element's atoms differ by 0.05 e or more.", "A Bader charge is not an oxidation state: in a salt it's usually smaller, and in an alloy it also counts how the atoms share the space.", "Our own script averages the atoms' charges, and gives any maximum of the density on a bond between two like atoms of a non-metal or metalloid to those atoms.", "The remaining notes are on the crystal's structure and ground state.", "In a crystal of molecules, the gap in r²SCAN+rVV10 was typically 35 to 45% narrower than by G₀W₀ in our tests."], "structure": {"cell": {"a": 5.024, "b": 5.061, "c": 23.856, "beta": 97.28}, "sites": [["C", "4e", 0.0702, 0.063, 0.1442], ["C", "4e", 0.0727, 0.593, 0.5958], ["C", "4e", 0.1081, 0.1956, 0.412], ["C", "4e", 0.1108, -0.0137, 0.8179], ["C", "4e", 0.2532, 0.548, 0.5527], ["C", "4e", 0.2862, 0.1412, 0.3738], ["C", "4e", 0.2861, 0.198, 0.8269], ["H", "4e", 0.1051, 0.0737, 0.4493], ["H", "4e", 0.4264, 0.5212, 0.8801], ["H", "4e", 0.5278, 0.174, 0.0291], ["O", "4e", 0.2596, 0.7034, 0.5129], ["O", "4e", 0.4018, 0.1652, 0.0592], ["F", "4e", 0.1125, 0.6664, 0.2726], ["F", "4e", 0.2415, 0.261, 0.1572], ["F", "4e", 0.4543, 0.2574, 0.2892]], "relaxed_in": "r²SCAN+rVV10", "starting_structure": "a measured one from the Crystallography Open Database"}, "values": {"mean_charges_e": {"C": 0.51, "H": 0.31, "O": -1.24, "F": -0.67}, "charges_of_unlike_sites_e": {"C1": 0.6, "C2": 0.03, "C3": 0.0, "C4": 0.64, "C5": 1.67, "C6": 0.02, "C7": 0.58, "H1": 0.12, "H2": 0.14, "H3": 0.66}, "mean_basin_volumes_Å3": {"C": 8.5, "H": 4.1, "O": 16.2, "F": 15.3}}, "ground_state": {"method": "r²SCAN+rVV10", "program": "our DFT code", "energy_above_hull_meV_per_atom": 266, "magnetic_order": "none"}, "notes_on_the_results": {"notes": ["The remaining notes are on the crystal's structure and ground state.", "Its volume ends 7% smaller than in the measured structure from which it began. The calculation leaves out thermal and zero-point expansion."]}, "run_times": {"this_property": ["Our DFT code, r²SCAN+rVV10 single point with Bader charges (60 atoms, 64 k-points): 48 s on 16 vCPUs (Intel Xeon)."]}}